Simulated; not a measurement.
{"material": "amorphous SiO₂/largely crystalline HfO₂ with an oxide layer of 75% Mg and 25% Y", "family": "dipole layers between amorphous silica and largely crystalline hafnia", "design": {"dopant": "Mg", "codopant": "Y", "share": 25}, "added_cations_1e14_per_cm2": {"Mg": 5.44, "Y": 1.81}, "method": "Learned potentials made this structure. NEP89 quenched the two films, and PET-MAD relaxed them, and then, with every mass set to 25 u, melted the middle of the stack at 5000 K, held it at 3200 K for 4.5 ps, cooled it to 1400 K in 9 ps and then to 100 K, and relaxed it. r²SCAN at 500 eV (PAW, Γ point, dipole correction) then relaxed it for up to 12 steps, towards 0.12 eV/Å. Atoms tagged 0 stayed where the potentials put them, and those tagged 2 moved as one body. The undoped stacks' and crystalline oxides' values were calculated beforehand in the DFT code, with the same PAW files. A threshold shift is the vacuum step of a blank, which is the same stack with a layer of HfO₂, less this stack's.", "check_against_measurements": "This method missed its check: for six elements, differences between mean shifts were 0.32 V off, where 0.25 was allowed and predicting no change gives 0.44. That supports a large change's direction, and not its size. The other quantities are unchecked. Measured with Y alone, in other stacks: −0.14 V for 0.1 nm of its oxide, and −0.22 V for 0.7 nm (Zheng et al., IEEE Transactions on Electron Devices, 2022).", "limits": "There is no silicon channel, gate metal or fixed charge, and the layer was put at the interface by hand. The potentials have no explicit long-range electrostatics. PET-MAD's energies favour large dipoles more than r²SCAN's do, so it probably exaggerates differences between layers. The slab's free faces can set its gap. The melt's height is fixed by an assumed volume for each oxide, which the added thickness mostly repeats.", "note": "This is one small glass. Its step scatters from glass to glass by 0.6 to 1.2 V, depending on the layer, so only the mean of many is a prediction. A state's shares are as the DFT code divides it among the atoms, and another division would give other shares.", "zero_of_the_shifts": "The blank only adds HfO₂ to HfO₂, which should shift nothing, yet its vacuum step lies 0.26 ± 0.05 V from that of the stack with no layer, for an unknown cause. So the zero of these shifts is unsure by about that much, and those from the blank were mostly more negative than the measured ones.", "threshold_shift_of_all_cells_V": {"mean": -0.3, "standard_error": 0.068, "cells": 128, "mean_from_the_stack_with_no_layer": -0.035}, "r2SCAN": {"vacuum_step_hafnia_less_silica_eV": -0.941, "slab_gap_eV": 4.081, "highest_filled_state_shares": {"O": 0.95, "Si": 0.04, "Hf": 0.0, "Mg": 0.01, "Y": 0.0}, "lowest_empty_state_shares": {"O": 0.45, "Si": 0.01, "Hf": 0.49, "Mg": 0.01, "Y": 0.04}, "threshold_shift_V": 0.167, "largest_force_left_eV_per_angstrom": 0.175, "dopants": {"Mg": {"effective_coordination_number": 4.01, "oxygen_bond_angstrom": 2.012, "share_of_its_oxygens_on_Si": 0.74, "share_of_its_oxygens_on_Hf": 0.42}, "Y": {"effective_coordination_number": 5.2, "oxygen_bond_angstrom": 2.242, "share_of_its_oxygens_on_Si": 0.4, "share_of_its_oxygens_on_Hf": 0.7}}, "Si_O_Si_bridges": 39, "oxygens_on_one_Si": 18, "O_O_bonds": 0}, "structure_from_the_learned_potentials": {"cell_angstrom": [10.5, 10.5, 28.0], "elements": "O O O O O O Si O O O O Si O Si O O O O O O Si Si O O O Si O O Si Si O O Si O O O Si Si O O O Si O Si O Si O O O O O Si Si Si O O Si Si O Si O Si O Si O O O Si O O O Si O O O Hf O O O Hf Hf Hf O O O Hf Hf O O O O O O O O O O O Hf O O Hf O Hf O Hf O O Hf Hf O O Hf O O Hf Hf Hf O O O O O Hf Hf Hf O O O O O O Hf O O O Hf Hf O O Hf Hf O O O O Mg Mg O O Mg Mg O Y Mg O Mg O O O Y", "tags": "10001101011011010100010001101011110100110100101110011000110110110010001012112222121121221212222111111221211221212112211222212111121221121112221211111111111111111", "positions_angstrom": [[6.288, 3.206, 15.201], [0.661, 9.747, 8.028], [6.392, 0.08, 5.764], [7.056, 6.276, 7.653], [9.83, 2.276, 11.682], [6.719, 4.384, 9.66], [3.548, 4.322, 8.275], [4.048, 9.109, 12.373], [1.014, 5.761, 5.405], [2.088, 8.994, 10.362], [10.099, 10.212, 14.366], [2.032, 4.522, 5.704], [4.686, 4.065, 11.261], [5.986, 9.283, 9.694], [0.21, 8.219, 5.91], [8.848, 1.947, 9.279], [8.786, 9.761, 6.753], [3.33, 5.403, 9.434], [6.623, 9.384, 8.178], [3.448, 2.837, 8.922], [7.683, 5.137, 8.584], [6.92, 7.014, 15.979], [4.848, 4.446, 7.306], [6.923, 8.059, 5.828], [3.56, 4.6, 5.052], [10.183, 6.609, 9.37], [8.739, 8.137, 12.341], [0.083, 6.417, 7.817], [1.623, 10.134, 9.302], [8.781, 2.547, 7.778], [7.224, 8.423, 10.375], [2.211, 4.275, 11.69], [3.499, 8.386, 11.021], [5.722, 0.137, 10.447], [0.452, 0.403, 5.65], [3.387, 1.831, 12.302], [10.4, 6.648, 6.207], [6.131, 1.59, 6.331], [0.841, 5.936, 10.272], [2.746, 5.997, 16.971], [1.228, 3.154, 5.255], [3.589, 3.416, 12.237], [7.602, 1.926, 6.89], [0.953, 1.858, 6.216], [9.834, 8.104, 9.912], [5.069, 4.354, 5.699], [8.789, 5.793, 9.686], [4.648, 8.314, 9.857], [6.818, 5.142, 12.307], [2.431, 1.623, 6.826], [10.278, 2.245, 7.27], [2.958, 6.546, 15.392], [9.798, 1.274, 10.418], [3.51, 1.493, 8.018], [5.62, 2.829, 5.379], [5.017, 1.381, 7.484], [8.694, 8.823, 10.858], [6.319, 3.999, 11.24], [8.871, 6.285, 5.72], [2.378, 5.636, 10.716], [0.791, 0.846, 10.0], [7.275, 6.494, 6.062], [9.008, 10.423, 10.947], [10.379, 5.957, 14.567], [2.263, 4.556, 7.316], [8.531, 4.134, 7.646], [6.697, 2.552, 11.789], [10.399, 9.663, 6.583], [6.222, 5.468, 5.307], [3.064, 0.186, 8.827], [3.018, 6.881, 11.499], [7.186, 9.444, 6.642], [9.804, 4.923, 15.675], [4.089, 10.272, 22.935], [0.591, 7.939, 17.355], [9.372, 7.619, 18.573], [9.325, 2.626, 20.934], [7.585, 7.832, 22.89], [7.591, 10.275, 22.938], [5.836, 3.873, 22.518], [10.32, 1.5, 15.253], [7.588, 1.215, 21.413], [4.587, 4.11, 18.637], [6.12, 9.293, 18.436], [4.086, 2.579, 22.885], [9.642, 2.935, 18.826], [4.091, 6.459, 21.412], [9.338, 0.095, 21.124], [4.297, 6.284, 14.552], [4.085, 5.022, 22.943], [9.164, 9.518, 18.585], [2.331, 2.619, 20.932], [0.591, 5.019, 22.948], [9.333, 7.873, 20.932], [5.84, 0.096, 21.12], [0.757, 4.029, 18.654], [7.301, 0.108, 13.39], [8.163, 7.537, 16.878], [2.256, 0.95, 18.226], [7.629, 6.665, 19.312], [1.522, 6.131, 14.695], [5.84, 9.124, 22.51], [5.834, 2.623, 20.93], [2.689, 4.327, 18.124], [7.586, 5.024, 22.947], [5.744, 2.541, 18.778], [2.775, 2.706, 17.024], [0.581, 2.577, 22.888], [9.335, 3.874, 22.522], [5.851, 7.423, 18.794], [5.84, 5.344, 21.128], [2.609, 9.534, 18.356], [7.588, 6.462, 21.418], [3.964, 6.779, 19.262], [7.192, 5.578, 15.28], [2.342, 9.121, 22.51], [0.592, 6.456, 21.415], [8.365, 9.111, 14.195], [4.787, 0.591, 14.451], [2.347, 7.868, 20.926], [7.58, 2.581, 22.89], [4.095, 7.83, 22.883], [9.339, 5.347, 21.135], [2.195, 7.676, 18.698], [4.088, 1.21, 21.41], [8.111, 3.87, 16.016], [0.577, 6.688, 19.383], [6.63, 8.072, 14.723], [1.056, 2.561, 14.178], [0.596, 7.827, 22.882], [7.853, 3.83, 18.01], [2.339, 5.341, 21.125], [9.339, 9.126, 22.515], [0.57, 1.355, 19.204], [7.621, 1.472, 19.288], [0.589, 10.268, 22.941], [6.549, 1.216, 15.093], [7.568, 10.443, 17.92], [1.489, 0.565, 16.228], [2.336, 0.093, 21.122], [0.587, 1.209, 21.415], [2.337, 3.873, 22.518], [7.896, 10.317, 15.918], [5.84, 7.872, 20.926], [5.614, 6.899, 16.909], [3.888, 3.796, 13.787], [8.47, 6.116, 12.145], [8.168, 1.69, 12.579], [9.531, 2.209, 16.952], [2.998, 8.199, 15.391], [4.623, 8.327, 14.144], [4.907, 0.508, 12.155], [4.088, 1.401, 19.184], [0.979, 8.903, 15.564], [5.613, 4.831, 14.153], [6.157, 1.396, 17.124], [0.456, 3.611, 12.604], [9.824, 7.504, 14.669], [10.02, 5.316, 13.088], [8.548, 2.297, 14.524], [3.125, 2.011, 14.799]]}, "structure_after_r2SCAN": {"cell_angstrom": [10.5, 10.5, 28.0], "elements": "O O O O O O Si O O O O Si O Si O O O O O O Si Si O O O Si O O Si Si O O Si O O O Si Si O O O Si O Si O Si O O O O O Si Si Si O O Si Si O Si O Si O Si O O O Si O O O Si O O O Hf O O O Hf Hf Hf O O O Hf Hf O O O O O O O O O O O Hf O O Hf O Hf O Hf O O Hf Hf O O Hf O O Hf Hf Hf O O O O O Hf Hf Hf O O O O O O Hf O O O Hf Hf O O Hf Hf O O O O Mg Mg O O Mg Mg O Y Mg O Mg O O O Y", "tags": "10001101011011010100010001101011110100110100101110011000110110110010001012112222121121221212222111111221211221212112211222212111121221121112221211111111111111111", "positions_angstrom": [[6.492, 3.466, 15.125], [0.661, 9.747, 8.028], [6.392, 0.08, 5.764], [7.056, 6.276, 7.653], [9.867, 2.341, 11.567], [6.719, 4.327, 9.603], [3.548, 4.322, 8.275], [4.041, 9.232, 12.32], [1.014, 5.761, 5.405], [2.055, 9.022, 10.368], [10.29, 10.332, 14.076], [2.032, 4.522, 5.704], [4.68, 4.122, 11.132], [5.972, 9.355, 9.677], [0.21, 8.219, 5.91], [8.822, 1.908, 9.256], [8.786, 9.761, 6.753], [3.327, 5.462, 9.381], [6.623, 9.384, 8.178], [3.448, 2.837, 8.922], [7.683, 5.137, 8.584], [7.186, 7.109, 15.651], [4.848, 4.446, 7.306], [6.923, 8.059, 5.828], [3.56, 4.6, 5.052], [10.145, 6.615, 9.36], [8.725, 8.178, 12.333], [0.083, 6.417, 7.817], [1.622, 10.144, 9.282], [8.781, 2.547, 7.778], [7.171, 8.515, 10.422], [2.228, 4.376, 11.626], [3.494, 8.466, 10.995], [5.706, 0.246, 10.355], [0.452, 0.403, 5.65], [3.377, 1.943, 12.216], [10.4, 6.648, 6.207], [6.131, 1.59, 6.331], [0.843, 6.012, 10.26], [2.939, 6.078, 16.747], [1.228, 3.154, 5.255], [3.596, 3.522, 12.144], [7.602, 1.926, 6.89], [0.953, 1.858, 6.216], [9.776, 8.122, 9.856], [5.069, 4.354, 5.699], [8.784, 5.778, 9.635], [4.629, 8.396, 9.827], [6.808, 5.153, 12.214], [2.431, 1.623, 6.826], [10.278, 2.245, 7.27], [3.188, 6.674, 15.217], [9.831, 1.274, 10.357], [3.51, 1.493, 8.018], [5.62, 2.829, 5.379], [5.017, 1.381, 7.484], [8.677, 8.829, 10.843], [6.301, 4.022, 11.167], [8.871, 6.285, 5.72], [2.385, 5.733, 10.659], [0.827, 0.891, 9.947], [7.275, 6.494, 6.062], [9.057, 10.43, 10.918], [10.606, 6.143, 14.475], [2.263, 4.556, 7.316], [8.531, 4.134, 7.646], [6.61, 2.574, 11.793], [10.399, 9.663, 6.583], [6.222, 5.468, 5.307], [3.064, 0.186, 8.827], [3.052, 6.95, 11.464], [7.186, 9.444, 6.642], [10.049, 5.241, 15.698], [4.352, 10.423, 22.582], [0.813, 8.214, 17.022], [9.628, 7.792, 18.229], [9.589, 2.776, 20.581], [7.849, 7.983, 22.537], [7.854, 10.426, 22.585], [6.1, 4.024, 22.165], [10.456, 1.596, 15.004], [7.851, 1.366, 21.06], [4.807, 4.273, 18.429], [6.197, 9.238, 17.923], [4.35, 2.73, 22.532], [9.895, 3.079, 18.54], [4.355, 6.61, 21.059], [9.602, 0.246, 20.771], [4.495, 6.431, 14.333], [4.349, 5.173, 22.59], [9.258, 9.651, 18.334], [2.595, 2.77, 20.58], [0.855, 5.17, 22.595], [9.597, 8.024, 20.579], [6.104, 0.247, 20.768], [0.947, 4.214, 18.503], [7.445, 0.22, 13.287], [8.397, 7.792, 16.484], [2.529, 1.114, 17.982], [7.924, 6.787, 18.952], [1.743, 6.384, 14.487], [6.104, 9.275, 22.157], [6.097, 2.774, 20.577], [2.898, 4.487, 18.009], [7.85, 5.175, 22.594], [6.052, 2.769, 18.443], [2.957, 2.896, 16.847], [0.845, 2.728, 22.535], [9.599, 4.025, 22.169], [6.088, 7.41, 18.451], [6.103, 5.494, 20.775], [2.869, 9.711, 18.067], [7.852, 6.613, 21.065], [4.189, 6.884, 18.92], [7.619, 5.833, 14.714], [2.605, 9.272, 22.158], [0.855, 6.607, 21.062], [8.544, 9.278, 14.12], [4.954, 0.838, 14.238], [2.611, 8.019, 20.573], [7.844, 2.732, 22.538], [4.359, 7.981, 22.53], [9.603, 5.498, 20.783], [2.454, 7.852, 18.321], [4.351, 1.361, 21.057], [8.386, 4.048, 15.777], [0.846, 6.876, 19.023], [6.722, 8.267, 14.573], [1.148, 2.717, 13.992], [0.86, 7.978, 22.529], [7.949, 3.926, 17.74], [2.603, 5.492, 20.772], [9.602, 9.277, 22.163], [0.782, 1.509, 18.866], [7.84, 1.566, 18.955], [0.853, 10.419, 22.588], [6.707, 1.457, 14.894], [7.638, 10.501, 17.659], [1.69, 0.728, 15.939], [2.6, 0.244, 20.769], [0.85, 1.36, 21.062], [2.601, 4.024, 22.165], [8.183, 10.62, 15.738], [6.104, 8.023, 20.573], [6.045, 6.587, 16.641], [3.971, 3.924, 13.674], [8.332, 6.208, 12.733], [8.205, 1.771, 12.396], [9.79, 2.562, 16.613], [3.295, 8.313, 15.366], [4.805, 8.475, 13.991], [4.982, 0.729, 12.051], [4.35, 1.568, 18.886], [1.263, 9.038, 15.176], [5.71, 4.919, 13.986], [6.262, 1.47, 16.874], [0.459, 3.726, 12.446], [10.067, 7.688, 14.456], [10.123, 5.396, 13.098], [8.691, 2.496, 14.284], [3.2, 2.126, 14.66]]}, "run_times": ["melt and quench of 2 cells with the learned potential PET-MAD, 64 runs (161 atoms): 2,203 to 5,291 s each on 4 vCPUs (AMD EPYC, Intel Xeon).", "r²SCAN relaxation, 128 runs (161 atoms): 107 to 1,640 s each on 16 vCPUs (AMD EPYC, Intel Xeon).", "HSE06 single point, 4 runs (161 atoms): 355 to 599 s each on 16 vCPUs (AMD EPYC)."]}